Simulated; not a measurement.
{"formula": "CuInTiS4", "space_group": "Imma", "property": "electronic permittivity and Born charges", "method": {"name": "HSE06 perturbation theory, with the ions held, on the structure from r²SCAN", "program": "dft", "known_error": "In our tests of HSE06 on 19 crystals without moments, the electronic permittivity was typically 2% from the measured one, and at worst 35% too low."}, "notes": ["HSE06, or a U, can also open a gap in a crystal that is really a metal, and an insulator's response then doesn't apply to it.", "The structure's stability wasn't tested in HSE06.", "The remaining notes are on the crystal's structure and ground state.", "r²SCAN puts Cu's and Ag's filled d levels too high, so such a compound's gap is typically 0.6 to 1.1 eV too narrow, and can close."], "caution": "Some of these results are doubtful; see the notes after them.", "structure": {"cell": {"a": 7.103, "b": 7.314, "c": 10.467}, "sites": [["Cu", "4e", 0, 0.25, 0.6247], ["In", "4a", 0, 0, 0], ["Ti", "4c", 0.25, 0.25, 0.25], ["S", "8h", 0, 0.0166, 0.2562], ["S", "8i", 0.2483, 0.25, 0.4859]], "relaxed_in": "r²SCAN", "starting_structure": "a calculated one from the Alexandria database"}, "values": {"electronic_permittivity": null, "refractive_index": null, "principal_refractive_indices": null, "birefringence": null, "reflectance_below_the_gap": null, "electronic_polarisability_Å3_per_formula_unit": null, "electronic_permittivity_tensor": null, "born_charges_e": null}, "ground_state": {"method": "r²SCAN", "program": "dft", "energy_above_hull_meV_per_atom": 25, "magnetic_order": "none"}, "notes_on_the_results": {"notes": ["The numbers that follow are only as calculated, and are too unsure to count as results. The response to a field didn't converge with the k-points of our usual mesh, and no finer one was run.", "Electronic permittivity ε∞, with the ions held: 10.79 along a, 9.28 along b and 9.57 along c, with a mean of 9.88. Well below the gap and above the vibrations, the mean gives a refractive index of 3.143, and the birefringence is 0.238.", "Born charges in e, as means over directions: Cu +0.95, In +3.36 (principal values +1.70, +2.88 and +5.48), Ti +6.41 (principal values +4.12, +6.21 and +8.89), S1 −3.00 (principal values −4.40, −2.72 and −1.87), S2 −2.36 (principal values −3.41, −1.83 and −1.83).", "The crystal has no gap in r²SCAN, and a separate run found one of 0.58 eV in HSE06.", "Where the gap without exact exchange is narrow or closed, as it is here, HSE06's electronic permittivity can be far off."]}, "run_times": {"this_property": ["HSE06 single point (14 atoms, 3×3×3 k-mesh): 29 s on 16 vCPUs (Intel Xeon).", "HSE06 DFPT permittivity and Born charges with their ground state (14 atoms, 3×3×3 k-mesh): 20 min on 16 vCPUs (Intel Xeon).", "Together these used 5.6 vCPU-hours."]}}